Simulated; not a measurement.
{"formula": "V2Mn3Si", "space_group": "Cmmm", "property": "plasma frequency and Fermi velocity", "method": {"name": "r²SCAN", "program": "The DFT code and BoltzTraP2 26.3.1", "known_error": "In our tests on 28 metals, its plasma frequencies missed the measured ones by 13% in the median and were mostly too high, most of all in the magnets Fe and FeSn, at 1.7 and 2.6 times the measured."}, "notes": ["BoltzTraP2 interpolated the bands from 412 irreducible k-points. The sums over the Fermi surface are at 300 K, without spin–orbit coupling. The plasma frequency is Drude's, unscreened. All electrons are taken to have one mean free path λ, which isn't calculated. Correlations that make electrons heavier are left out.", "These are the figures of the magnetic order that is given, and can change much with that order.", "The remaining notes are on the crystal's structure and ground state.", "r²SCAN can give a metal moments that are too large, or that the real one lacks, and can choose the wrong order.", "r²SCAN's large moments on V or Mn made several metals' volumes over 5% too large in our tests."], "structure": {"cell": {"a": 4.094, "b": 12.367, "c": 3.146}, "sites": [["V", "4i", 0, 0.3385, 0], ["Mn", "2c", 0.5, 0, 0.5], ["Mn", "4j", 0, 0.1666, 0.5], ["Si", "2a", 0, 0, 0]], "relaxed_in": "r²SCAN", "starting_structure": "a calculated one from the Alexandria database"}, "values": {"plasma_frequency_eV": 3.29, "rms_fermi_velocity_1e5_m_per_s": 4.05, "resistivity_times_mean_free_path_1e-16_ohm_m2": 20.2, "lowest_plasma_frequency_eV": 2.63, "highest_plasma_frequency_eV": 4.21, "resistivity_times_mean_free_path_along_best_axis_1e-16_ohm_m2": 14.0, "resistivity_times_mean_free_path_along_worst_axis_1e-16_ohm_m2": 26.4, "spin_polarisation_of_current_percent": 78}, "ground_state": {"method": "r²SCAN", "program": "dft", "energy_above_hull_meV_per_atom": 38, "magnetic_order": "ferrimagnetic"}, "notes_on_the_results": {"notes": ["The plasma frequency is 4.21 eV along c, 2.80 along a and 2.63 along b, with a root mean square of 3.29.", "The resistivity times λ is 14.0 × 10⁻¹⁶ Ω m² along c, 25.5 along a and 26.4 along b, with a harmonic mean of 20.2.", "The mean plasma frequency is 3.10 eV for the majority spin and 1.10 eV for the minority spin, which add in squares. In these sums the two spins have 0.25 and 0.09 states per eV and atom, with root-mean-square velocities of 4.46 and 2.62 × 10⁵ m/s. With one relaxation time, the current's spin polarisation is 78%, in favour of the majority spin."]}, "run_times": {"this_property": ["r²SCAN single point with band energies, 3 runs (6 atoms, 1,080 k-points, spin-polarised): from 11 s (bands at 170 k-points) to 14 s (bands at 320 k-points) on 16 vCPUs (AMD EPYC), summing to 37 s.", "BoltzTraP2, band interpolation and Boltzmann transport, 2 runs (6 atoms, 9 bands): 8 s (170 irreducible k-points) and 9 s (412 irreducible k-points) on 4 vCPUs (AMD EPYC).", "Together these used 11 vCPU-minutes."]}}